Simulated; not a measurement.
{"pair": "Cr–Hf", "atomic_numbers": [24, 72], "series": ["Short-range repulsion between Cr and another atom", "Short-range repulsion between Hf and another atom"], "about": "The energy of two neutral atoms as they're pushed together, over that of the separate atoms in the same method. It sets how an ion scatters and slows in plasma etching, sputtering and implantation. Each value is that of the lowest electronic state found with the nuclei at rest. A real collision can be too fast to stay in that state, and can eject electrons, and in a solid the neighbours change the last few eV.", "method": "All-electron calculations in PySCF, spin-unrestricted, with scalar relativity (spin-free X2C), Gaussian nuclei, density fitting and no spin–orbit coupling. The basis is Dyall's uncontracted all-electron triple-zeta one, to which we added even-tempered diffuse functions, and d and f functions in its gaps. It has no counterpoise correction. Of the functionals, r²SCAN is the main one, and only ωB97M-V has a term for dispersion.", "search": "At each distance r²SCAN searched the spins and the numbers of filled σ, π, δ and φ orbitals, in the like double-zeta basis, with real orbitals and the symmetry C2v. It moved one electron at a time, tried the neighbouring distances' configurations and orbitals, and tried opposite spins on the two atoms. The other methods ranked up to twelve of its configurations within 2 eV of its lowest, in that basis. Its own lowest few and each of theirs were then run in the triple-zeta basis, where each method gives its lowest. They all start from r²SCAN's orbitals, so they can miss a state that it puts higher or lacks, as where Hartree–Fock would part the two spins further, or slide into another of the same symmetry. No solution's stability was tested, so one may be a saddle point, and too high. For each free atom, up to eight within 2 eV were run in every method. A d-block atom was also run from every high-spin filling of its s and d orbitals, and of their hybrids. Under about 100 eV, Hartree–Fock then made a like search of its own for the pair, and gives the lower of its two results. MP2 and CCSD(T) weren't run on that search's states.", "correlated_methods": "CCSD(T) is unrestricted MP2 in the triple-zeta basis, plus the difference between CCSD(T) and MP2 in the double-zeta one, without its highest empty orbitals. For the pair it's the lowest over the configurations that are lowest in r²SCAN, ωB97M-V or MP2. A run with an amplitude over 0.6 has broken down, and isn't counted, for the pair or for an atom. CCSD(T) also needs the same Hartree–Fock determinant in both bases. So under 100 eV it isn't given where a jump in the difference between their MP2 correlation energies suggests otherwise, as at about 0.2% of points. MP2 and CCSD(T) correlate the outer 40 of the 96 electrons, and are given only at distances where a gap still lies between those and the rest. In MP2 tests of four heavy pairs that freeze shallow shells, that raised the repulsion by up to 4% at 20 to 110 eV, and by up to 16% at a few eV.", "formulas": "ZBL, Kr–C and Molière aren't calculations of this pair. They're the general screened Coulomb formulas that simulators of sputtering and implantation use, with the last two on Firsov's screening length, as in SDTrimSP's manual (Mutzke et al., report IPP 2019-02).", "numerical_checks": "A sample of 89 pairs was searched again, about twice as widely. Atoms with open d shells are the hardest to search, and there is one such atom in 39 of those pairs, and two in 14. Of the sample's 1845 distances, the second search was over 0.05 eV lower at 5 (at worst by 0.08 eV, for Mg–La at 2.2 Å, or 4% of its energy of 2.11 eV), and the first at 4 (at worst by 0.12 eV, for Br–Zr at 2 Å, or 7.1% of its energy of -1.67 eV). At 24 test geometries of 12 pairs, a much finer grid, exact integrals on the same density, and dropping fewer nearly dependent functions each moved r²SCAN's repulsion by at most 0.004 eV, and at most 0.7%.", "lab_check": "This sort of pair hasn't been checked against measurements, which we have only for pairs of noble gases. Pairs of noble gases missed our check against 26 curves of 14 pairs, which were fitted to the scattering of fast beams between 1954 and 1974, and mostly come from one review (Leonas, Sov. Phys. Usp. 15, 266 (1973)). At the middles of those curves, from 0.4 to 78 eV, r²SCAN's closest approach is off by a mean 5.4% (the mark was 5%, the signed mean is +3.7% and the worst 13%), CCSD(T)'s by 5.4% and the ZBL formula's by 9.7%. In its changes between pairs, of a mean 0.61 Å, r²SCAN is off by 21% (the mark was a third), with the right sign in 219 of the 222 over 0.1 Å.", "doubts": ["All the methods lack spin–orbit coupling, which is strong in Hf. In rough tests of six pairs with W, Pt, Pb or Bi (smeared r²SCAN without spin, in the double-zeta basis), it raised the repulsion by 8 to 48% at 2 to 5 eV, and moved it by up to 5% near 35 eV, and by at most 0.6% over 200 eV. So the last few eV are probably too low, and the free atom's spin needn't be the real one's.", "Some of these results are doubtful; see the notes after them."], "free_atoms_in_r²SCAN": {"Cr": {"spin": 6, "highest_filled_level_eV": -3.82}, "Hf": {"spin": 2, "highest_filled_level_eV": -3.78}}, "energies_eV": [{"distance_Å": 0.3, "r²SCAN": 9576.4, "LDA": 9558.3, "PBE0": 9571.4, "ωB97M-V": 9575.7, "Hartree–Fock": 9574.8, "ZBL": 10493.7, "Kr–C": 9778.9, "Molière": 10429.4}, {"distance_Å": 0.35, "r²SCAN": 6366.2, "LDA": 6351.0, "PBE0": 6362.4, "ωB97M-V": 6365.8, "Hartree–Fock": 6365.7, "MP2": 6363.8, "ZBL": 7024.9, "Kr–C": 6523.0, "Molière": 7283.8}, {"distance_Å": 0.4, "r²SCAN": 4318.1, "LDA": 4305.5, "PBE0": 4315.1, "ωB97M-V": 4317.6, "Hartree–Fock": 4317.6, "MP2": 4312.0, "CCSD(T)": 4313.7, "ZBL": 4867.7, "Kr–C": 4493.8, "Molière": 5244.6}, {"distance_Å": 0.45, "r²SCAN": 2993.5, "LDA": 2983.1, "PBE0": 2991.6, "ωB97M-V": 2993.5, "Hartree–Fock": 2994.7, "MP2": 2986.5, "CCSD(T)": 2989.0, "ZBL": 3467.3, "Kr–C": 3177.6, "Molière": 3859.1}, {"distance_Å": 0.5, "r²SCAN": 2130.2, "LDA": 2121.3, "PBE0": 2129.0, "ωB97M-V": 2130.5, "Hartree–Fock": 2132.7, "MP2": 2123.5, "CCSD(T)": 2126.5, "ZBL": 2525.7, "Kr–C": 2295.9, "Molière": 2885.2}, {"distance_Å": 0.6, "r²SCAN": 1147.2, "LDA": 1140.2, "PBE0": 1146.9, "ωB97M-V": 1148.0, "Hartree–Fock": 1152.6, "MP2": 1140.8, "CCSD(T)": 1144.9, "ZBL": 1412.2, "Kr–C": 1262.4, "Molière": 1668.1}, {"distance_Å": 0.7, "r²SCAN": 638.1, "LDA": 632.1, "PBE0": 638.6, "ωB97M-V": 639.6, "Hartree–Fock": 646.9, "MP2": 631.1, "CCSD(T)": 637.1, "ZBL": 832.2, "Kr–C": 731.8, "Molière": 995.0}, {"distance_Å": 0.8, "r²SCAN": 357.3, "LDA": 352.3, "PBE0": 358.1, "ωB97M-V": 358.8, "Hartree–Fock": 367.0, "MP2": 350.1, "CCSD(T)": 356.6, "ZBL": 509.9, "Kr–C": 441.0, "Molière": 606.5}, {"distance_Å": 0.9, "r²SCAN": 204.1, "LDA": 199.9, "PBE0": 205.0, "ωB97M-V": 205.6, "Hartree–Fock": 213.9, "MP2": 197.5, "CCSD(T)": 203.8, "ZBL": 322.2, "Kr–C": 273.4, "Molière": 375.7}, {"distance_Å": 1.0, "r²SCAN": 119.4, "LDA": 115.5, "PBE0": 120.3, "ωB97M-V": 120.7, "Hartree–Fock": 129.4, "MP2": 113.0, "CCSD(T)": 119.4, "ZBL": 208.8, "Kr–C": 173.1, "Molière": 235.7}, {"distance_Å": 1.1, "r²SCAN": 70.62, "LDA": 66.94, "PBE0": 71.53, "ωB97M-V": 71.84, "Hartree–Fock": 80.88, "MP2": 64.16, "CCSD(T)": 70.76, "ZBL": 138.3, "Kr–C": 111.4, "Molière": 149.3}, {"distance_Å": 1.2, "r²SCAN": 41.58, "LDA": 37.99, "PBE0": 42.45, "ωB97M-V": 42.72, "Hartree–Fock": 52.02, "MP2": 34.75, "CCSD(T)": 41.48, "ZBL": 93.47, "Kr–C": 72.53, "Molière": 95.41}, {"distance_Å": 1.3, "r²SCAN": 24.04, "LDA": 20.53, "PBE0": 24.89, "ωB97M-V": 25.13, "Hartree–Fock": 33.86, "MP2": 16.64, "CCSD(T)": 23.83, "ZBL": 64.29, "Kr–C": 47.68, "Molière": 61.38}, {"distance_Å": 1.4, "r²SCAN": 13.6, "LDA": 10.19, "PBE0": 14.46, "ωB97M-V": 14.7, "Hartree–Fock": 22.6, "MP2": 5.576, "CCSD(T)": 13.27, "ZBL": 44.94, "Kr–C": 31.59, "Molière": 39.73}, {"distance_Å": 1.5, "r²SCAN": 7.037, "LDA": 4.149, "PBE0": 7.928, "ωB97M-V": 8.291, "Hartree–Fock": 15.31, "MP2": 2.365, "CCSD(T)": 7.191, "ZBL": 31.89, "Kr–C": 21.06, "Molière": 25.84}, {"distance_Å": 1.6, "r²SCAN": 3.353, "LDA": 0.575, "PBE0": 4.282, "ωB97M-V": 4.659, "Hartree–Fock": 10.64, "MP2": -3.483, "CCSD(T)": 3.569, "ZBL": 22.94, "Kr–C": 14.11, "Molière": 16.89}, {"distance_Å": 1.8, "r²SCAN": 0.073, "LDA": -2.552, "PBE0": 0.788, "ωB97M-V": 1.084, "Hartree–Fock": 5.586, "MP2": -1.773, "CCSD(T)": 0.297, "ZBL": 12.3, "Kr–C": 6.415, "Molière": 7.292}, {"distance_Å": 2.0, "r²SCAN": -0.748, "LDA": -3.088, "PBE0": -0.172, "ωB97M-V": 0.086, "Hartree–Fock": 3.236, "MP2": 0.369, "CCSD(T)": -0.658, "ZBL": 6.855, "Kr–C": 2.956, "Molière": 3.188}], "closest_approach": {"about": "The turning point of a head-on collision with that energy in the centre-of-mass frame, by interpolating each method's energies.", "values": [{"energy_eV": 1, "distance_Å": {"r²SCAN": 1.711, "LDA": 1.584, "PBE0": 1.778, "ωB97M-V": 1.809, "MP2": 1.52, "CCSD(T)": 1.731, "ZBL": 2.731, "Kr–C": 2.284, "Molière": 2.284}, "formulas'_errors_in_%_of_r²SCAN's_distance": {"ZBL": 59.6, "Kr–C": 33.5, "Molière": 33.5}, "of_the_methods_but_Hartree–Fock": {"spread_in_%_of_r²SCAN's_distance": 16.9, "against_ZBL": "all stop the atoms closer together"}}, {"energy_eV": 3, "distance_Å": {"r²SCAN": 1.613, "LDA": 1.526, "PBE0": 1.65, "ωB97M-V": 1.667, "MP2": 1.483, "CCSD(T)": 1.622, "ZBL": 2.302, "Kr–C": 1.996, "Molière": 2.015}, "formulas'_errors_in_%_of_r²SCAN's_distance": {"ZBL": 42.7, "Kr–C": 23.7, "Molière": 24.9}, "of_the_methods_but_Hartree–Fock": {"spread_in_%_of_r²SCAN's_distance": 11.4, "against_ZBL": "all stop the atoms closer together"}}, {"energy_eV": 10, "distance_Å": {"r²SCAN": 1.448, "LDA": 1.402, "PBE0": 1.462, "ωB97M-V": 1.468, "Hartree–Fock": 1.618, "MP2": 1.348, "CCSD(T)": 1.447, "ZBL": 1.869, "Kr–C": 1.687, "Molière": 1.724}, "formulas'_errors_in_%_of_r²SCAN's_distance": {"ZBL": 29.1, "Kr–C": 16.5, "Molière": 19.1}, "of_the_methods_but_Hartree–Fock": {"spread_in_%_of_r²SCAN's_distance": 8.2, "against_ZBL": "all stop the atoms closer together"}}, {"energy_eV": 30, "distance_Å": {"r²SCAN": 1.26, "LDA": 1.24, "PBE0": 1.265, "ωB97M-V": 1.267, "Hartree–Fock": 1.329, "MP2": 1.222, "CCSD(T)": 1.259, "ZBL": 1.518, "Kr–C": 1.413, "Molière": 1.465}, "formulas'_errors_in_%_of_r²SCAN's_distance": {"ZBL": 20.5, "Kr–C": 12.1, "Molière": 16.3}, "of_the_methods_but_Hartree–Fock": {"spread_in_%_of_r²SCAN's_distance": 3.6, "against_ZBL": "all stop the atoms closer together"}}, {"energy_eV": 100, "distance_Å": {"r²SCAN": 1.034, "LDA": 1.027, "PBE0": 1.035, "ωB97M-V": 1.036, "Hartree–Fock": 1.054, "MP2": 1.022, "CCSD(T)": 1.034, "ZBL": 1.182, "Kr–C": 1.125, "Molière": 1.189}, "formulas'_errors_in_%_of_r²SCAN's_distance": {"ZBL": 14.4, "Kr–C": 8.8, "Molière": 15.1}, "of_the_methods_but_Hartree–Fock": {"spread_in_%_of_r²SCAN's_distance": 1.4, "against_ZBL": "all stop the atoms closer together"}}, {"energy_eV": 300, "distance_Å": {"r²SCAN": 0.831, "LDA": 0.828, "PBE0": 0.831, "ωB97M-V": 0.832, "Hartree–Fock": 0.837, "MP2": 0.827, "CCSD(T)": 0.831, "ZBL": 0.916, "Kr–C": 0.88, "Molière": 0.948}, "formulas'_errors_in_%_of_r²SCAN's_distance": {"ZBL": 10.3, "Kr–C": 5.9, "Molière": 14.1}, "of_the_methods_but_Hartree–Fock": {"spread_in_%_of_r²SCAN's_distance": 0.6, "against_ZBL": "all stop the atoms closer together"}}, {"energy_eV": 1000, "distance_Å": {"r²SCAN": 0.623, "LDA": 0.622, "PBE0": 0.623, "ωB97M-V": 0.623, "Hartree–Fock": 0.624, "MP2": 0.622, "CCSD(T)": 0.623, "ZBL": 0.664, "Kr–C": 0.642, "Molière": 0.699}, "formulas'_errors_in_%_of_r²SCAN's_distance": {"ZBL": 6.6, "Kr–C": 3.0, "Molière": 12.2}, "of_the_methods_but_Hartree–Fock": {"spread_in_%_of_r²SCAN's_distance": 0.2, "against_ZBL": "all stop the atoms closer together"}}, {"energy_eV": 3000, "distance_Å": {"r²SCAN": 0.4497, "LDA": 0.4492, "PBE0": 0.4496, "ωB97M-V": 0.4497, "Hartree–Fock": 0.4497, "MP2": 0.4494, "CCSD(T)": 0.4495, "ZBL": 0.4724, "Kr–C": 0.4586, "Molière": 0.4932}, "formulas'_errors_in_%_of_r²SCAN's_distance": {"ZBL": 5.1, "Kr–C": 2.0, "Molière": 9.7}, "of_the_methods_but_Hartree–Fock": {"spread_in_%_of_r²SCAN's_distance": 0.1, "against_ZBL": "all stop the atoms closer together"}}]}, "momentum_transfer_cross_section": {"about": "The classical scattering integral of 1 − cos θ over the impact area, at that energy in the centre-of-mass frame, by our own quadrature. A calculated curve counts only where it's positive, so the pair's attraction is left out. The nuclear stopping is the energy that the moving atom loses to one at rest, integrated over the impact area, and so is that area times half its loss in a head-on collision. It's for the elements' mean masses, and leaves out electronic stopping.", "values": [{"energy_eV": 100, "area_Å²": {"r²SCAN": 3.82, "LDA": 3.76, "PBE0": 3.83, "ωB97M-V": 3.83, "MP2": 3.72, "CCSD(T)": 3.81, "ZBL": 5.1, "Kr–C": 4.57, "Molière": 5.04}, "formulas'_errors_in_%_of_r²SCAN's_area": {"ZBL": 33.6, "Kr–C": 19.7, "Molière": 32.0}, "nuclear_stopping": {"Cr on Hf": {"energy_in_the_laboratory_eV": 129, "eV_Å²": {"r²SCAN": 172.0, "ZBL": 230.0}}, "Hf on Cr": {"energy_in_the_laboratory_eV": 443, "eV_Å²": {"r²SCAN": 591.0, "ZBL": 790.0}}}}, {"energy_eV": 300, "area_Å²": {"r²SCAN": 2.52, "LDA": 2.5, "PBE0": 2.52, "ωB97M-V": 2.52, "MP2": 2.5, "CCSD(T)": 2.52, "ZBL": 3.13, "Kr–C": 2.88, "Molière": 3.3}, "formulas'_errors_in_%_of_r²SCAN's_area": {"ZBL": 24.3, "Kr–C": 14.3, "Molière": 30.8}, "nuclear_stopping": {"Cr on Hf": {"energy_in_the_laboratory_eV": 387, "eV_Å²": {"r²SCAN": 341.0, "ZBL": 424.0}}, "Hf on Cr": {"energy_in_the_laboratory_eV": 1330, "eV_Å²": {"r²SCAN": 1170.0, "ZBL": 1450.0}}}}, {"energy_eV": 1000, "area_Å²": {"r²SCAN": 1.48, "LDA": 1.47, "PBE0": 1.48, "ωB97M-V": 1.48, "MP2": 1.47, "CCSD(T)": 1.47, "ZBL": 1.71, "Kr–C": 1.59, "Molière": 1.88}, "formulas'_errors_in_%_of_r²SCAN's_area": {"ZBL": 15.6, "Kr–C": 7.7, "Molière": 27.3}, "nuclear_stopping": {"Cr on Hf": {"energy_in_the_laboratory_eV": 1291, "eV_Å²": {"r²SCAN": 666.0, "ZBL": 770.0}}, "Hf on Cr": {"energy_in_the_laboratory_eV": 4433, "eV_Å²": {"r²SCAN": 2290.0, "ZBL": 2640.0}}}}, {"energy_eV": 3000, "area_Å²": {"r²SCAN": 0.807, "LDA": 0.805, "PBE0": 0.807, "ωB97M-V": 0.807, "MP2": 0.806, "CCSD(T)": 0.806, "ZBL": 0.9, "Kr–C": 0.845, "Molière": 0.996}, "formulas'_errors_in_%_of_r²SCAN's_area": {"ZBL": 11.5, "Kr–C": 4.7, "Molière": 23.4}, "nuclear_stopping": {"Cr on Hf": {"energy_in_the_laboratory_eV": 3874, "eV_Å²": {"r²SCAN": 1090.0, "ZBL": 1220.0}}, "Hf on Cr": {"energy_in_the_laboratory_eV": 13298, "eV_Å²": {"r²SCAN": 3750.0, "ZBL": 4180.0}}}}]}, "electronic_states": {"about": "In r²SCAN. The screening is the energy as a share of the bare nuclei's repulsion. The spin is the excess of electrons with one spin over those with the other, or 2S. Where S² is well over S(S + 1), the determinant mixes several spin states, and its spin needn't be the true ground state's. Other methods' spins are given where their lowest configuration's differs. A dipole is positive if the second atom's end is. The next configuration's energy is over the lowest's, and is given only where one that was run lies within 1 eV. It has to differ in its numbers of σ, π, δ or φ electrons, or of doubly filled orbitals.", "values": [{"distance_Å": 0.3, "screening": 0.115, "electrons": "35 σ, 41 π, 16 δ, 4 φ", "spin": 2, "S²": 2.02, "highest_filled_level_eV": -4.52, "dipole_D": -0.45, "spin_in_other_methods": {"ωB97M-V": 0}, "next_configuration_eV": 0.48, "starts_tried": 15}, {"distance_Å": 0.35, "screening": 0.0895, "electrons": "35 σ, 41 π, 16 δ, 4 φ", "spin": 2, "S²": 2.02, "highest_filled_level_eV": -4.64, "dipole_D": 1.62, "spin_in_other_methods": {"LDA": 0, "PBE0": 0, "ωB97M-V": 0, "Hartree–Fock": 0, "MP2": 0}, "next_configuration_eV": 0.16, "starts_tried": 14}, {"distance_Å": 0.4, "screening": 0.0694, "electrons": "36 σ, 40 π, 16 δ, 4 φ", "spin": 0, "S²": 0.0, "highest_filled_level_eV": -5.72, "dipole_D": 1.36, "next_configuration_eV": 0.54, "starts_tried": 11}, {"distance_Å": 0.45, "screening": 0.0541, "electrons": "36 σ, 40 π, 16 δ, 4 φ", "spin": 0, "S²": 0.0, "highest_filled_level_eV": -5.37, "dipole_D": -1.92, "starts_tried": 12}, {"distance_Å": 0.5, "screening": 0.0428, "electrons": "36 σ, 40 π, 16 δ, 4 φ", "spin": 0, "S²": 0.0, "highest_filled_level_eV": -4.83, "dipole_D": -3.64, "starts_tried": 8}, {"distance_Å": 0.6, "screening": 0.0277, "electrons": "36 σ, 40 π, 16 δ, 4 φ", "spin": 0, "S²": 0.0, "highest_filled_level_eV": -4.36, "dipole_D": -4.17, "starts_tried": 8}, {"distance_Å": 0.7, "screening": 0.018, "electrons": "36 σ, 40 π, 16 δ, 4 φ", "spin": 0, "S²": 0.0, "highest_filled_level_eV": -5.02, "dipole_D": -2.46, "starts_tried": 5}, {"distance_Å": 0.8, "screening": 0.0115, "electrons": "36 σ, 40 π, 16 δ, 4 φ", "spin": 0, "S²": 0.0, "highest_filled_level_eV": -5.28, "dipole_D": -1.06, "starts_tried": 5}, {"distance_Å": 0.9, "screening": 0.00738, "electrons": "36 σ, 40 π, 16 δ, 4 φ", "spin": 0, "S²": 0.0, "highest_filled_level_eV": -4.75, "dipole_D": -0.72, "starts_tried": 6}, {"distance_Å": 1.0, "screening": 0.0048, "electrons": "36 σ, 40 π, 16 δ, 4 φ", "spin": 0, "S²": 0.0, "highest_filled_level_eV": -4.44, "dipole_D": -0.62, "starts_tried": 7}, {"distance_Å": 1.1, "screening": 0.00312, "electrons": "36 σ, 40 π, 16 δ, 4 φ", "spin": 0, "S²": 0.0, "highest_filled_level_eV": -4.25, "dipole_D": -0.49, "starts_tried": 11}, {"distance_Å": 1.2, "screening": 0.00201, "electrons": "36 σ, 40 π, 16 δ, 4 φ", "spin": 0, "S²": 0.0, "highest_filled_level_eV": -3.48, "dipole_D": -0.29, "starts_tried": 42}, {"distance_Å": 1.3, "screening": 0.00126, "electrons": "36 σ, 40 π, 16 δ, 4 φ", "spin": 0, "S²": 0.0, "highest_filled_level_eV": -2.87, "dipole_D": -0.02, "spin_in_other_methods": {"Hartree–Fock": 2}, "next_configuration_eV": 0.8, "starts_tried": 43}, {"distance_Å": 1.4, "screening": 0.000765, "electrons": "36 σ, 40 π, 16 δ, 4 φ", "spin": 0, "S²": 0.0, "highest_filled_level_eV": -2.49, "dipole_D": 0.26, "spin_in_other_methods": {"PBE0": 2, "Hartree–Fock": 2}, "next_configuration_eV": 0.03, "starts_tried": 50}, {"distance_Å": 1.5, "screening": 0.000424, "electrons": "37 σ, 40 π, 15 δ, 4 φ", "spin": 2, "S²": 2.01, "highest_filled_level_eV": -3.55, "dipole_D": -0.59, "spin_in_other_methods": {"Hartree–Fock": 4}, "next_configuration_eV": 0.43, "starts_tried": 48}, {"distance_Å": 1.6, "screening": 0.000216, "electrons": "37 σ, 40 π, 15 δ, 4 φ", "spin": 2, "S²": 2.04, "highest_filled_level_eV": -3.24, "dipole_D": -0.54, "spin_in_other_methods": {"Hartree–Fock": 4, "MP2": 0}, "next_configuration_eV": 0.44, "starts_tried": 46}, {"distance_Å": 1.8, "screening": 5.27e-06, "electrons": "38 σ, 40 π, 14 δ, 4 φ", "spin": 2, "S²": 2.41, "highest_filled_level_eV": -3.4, "dipole_D": -0.86, "spin_in_other_methods": {"Hartree–Fock": 4, "MP2": 0}, "next_configuration_eV": 0.32, "starts_tried": 49}, {"distance_Å": 2.0, "screening": -6.01e-05, "electrons": "38 σ, 40 π, 14 δ, 4 φ", "spin": 4, "S²": 6.26, "highest_filled_level_eV": -3.64, "dipole_D": 0.83, "spin_in_other_methods": {"LDA": 2}, "next_configuration_eV": 0.02, "starts_tried": 47}]}, "convergence_with_the_basis": [{"distance_Å": 0.45, "r²SCAN_eV": {"double_zeta": 3029.4, "triple_zeta": 2993.5, "quadruple_zeta": 2990.2}, "triple_over_quadruple_in_%": 0.1}, {"distance_Å": 0.8, "r²SCAN_eV": {"double_zeta": 365.7, "triple_zeta": 357.3, "quadruple_zeta": 356.3}, "triple_over_quadruple_in_%": 0.3}, {"distance_Å": 1.3, "r²SCAN_eV": {"double_zeta": 24.47, "triple_zeta": 24.04, "quadruple_zeta": 23.88}, "triple_over_quadruple_in_%": 0.7}, {"distance_Å": 1.6, "r²SCAN_eV": {"double_zeta": 3.355, "triple_zeta": 3.353, "quadruple_zeta": 3.29}, "triple_over_quadruple_in_%": 1.9}], "against_VASP": {"about": "How close VASP's PAW files can come. These are other runs than those above: r²SCAN without spin and with Fermi smearing of 0.3 eV, for the pair and its atoms, so that both codes treat spin and occupations alike. The values are free energies. VASP had its PBE-made files, a cubic box of 11 Å and the stated cutoff. Its error is against PySCF with all electrons, and includes those of its frozen cores, its overlapping spheres, its cutoff and its box, and that of PySCF's basis. The box's reached 3.5% in tests with Cs, at 3 eV. VASP's error is given as a percentage only where the all-electron repulsion is over 3 eV. A null is a run that didn't converge or finish, as VASP's may not where its spheres overlap far.", "values": [{"distance_Å": 1.0, "all_electrons_eV": 114.5, "VASP_eV": {"Cr and Hf at 400 eV": 16.1, "Cr_pv and Hf_pv at 400 eV": 125.0, "Cr_sv_GW and Hf_sv_GW at 900 eV": 130.3}, "error_in_%": {"Cr and Hf at 400 eV": -85.9, "Cr_pv and Hf_pv at 400 eV": 9.2, "Cr_sv_GW and Hf_sv_GW at 900 eV": 13.8}}, {"distance_Å": 1.1, "all_electrons_eV": 65.78, "VASP_eV": {"Cr and Hf at 400 eV": 4.554, "Cr_pv and Hf_pv at 400 eV": 78.32, "Cr_sv_GW and Hf_sv_GW at 900 eV": 76.74}, "error_in_%": {"Cr and Hf at 400 eV": -93.1, "Cr_pv and Hf_pv at 400 eV": 19.1, "Cr_sv_GW and Hf_sv_GW at 900 eV": 16.7}}, {"distance_Å": 1.2, "all_electrons_eV": 36.7, "VASP_eV": {"Cr and Hf at 400 eV": -2.314, "Cr_pv and Hf_pv at 400 eV": 46.99, "Cr_sv_GW and Hf_sv_GW at 900 eV": 43.09}, "error_in_%": {"Cr and Hf at 400 eV": -106.3, "Cr_pv and Hf_pv at 400 eV": 28.0, "Cr_sv_GW and Hf_sv_GW at 900 eV": 17.4}}, {"distance_Å": 1.3, "all_electrons_eV": 19.03, "VASP_eV": {"Cr and Hf at 400 eV": -6.006, "Cr_pv and Hf_pv at 400 eV": 25.02, "Cr_sv_GW and Hf_sv_GW at 900 eV": 22.41}, "error_in_%": {"Cr and Hf at 400 eV": -131.6, "Cr_pv and Hf_pv at 400 eV": 31.5, "Cr_sv_GW and Hf_sv_GW at 900 eV": 17.7}}, {"distance_Å": 1.4, "all_electrons_eV": 8.357, "VASP_eV": {"Cr and Hf at 400 eV": -7.635, "Cr_pv and Hf_pv at 400 eV": 11.29, "Cr_sv_GW and Hf_sv_GW at 900 eV": 10.09}, "error_in_%": {"Cr and Hf at 400 eV": -191.4, "Cr_pv and Hf_pv at 400 eV": 35.1, "Cr_sv_GW and Hf_sv_GW at 900 eV": 20.8}}, {"distance_Å": 1.5, "all_electrons_eV": 2.061, "VASP_eV": {"Cr and Hf at 400 eV": -8.034, "Cr_pv and Hf_pv at 400 eV": 3.322, "Cr_sv_GW and Hf_sv_GW at 900 eV": 2.951}}, {"distance_Å": 1.6, "all_electrons_eV": -1.535, "VASP_eV": {"Cr and Hf at 400 eV": -7.807, "Cr_pv and Hf_pv at 400 eV": -1.034, "Cr_sv_GW and Hf_sv_GW at 900 eV": -1.108}}, {"distance_Å": 1.8, "all_electrons_eV": -4.56, "VASP_eV": {"Cr and Hf at 400 eV": -6.844, "Cr_pv and Hf_pv at 400 eV": -4.456, "Cr_sv_GW and Hf_sv_GW at 900 eV": -4.535}}, {"distance_Å": 2.0, "all_electrons_eV": -5.087, "VASP_eV": {"Cr and Hf at 400 eV": -5.851, "Cr_pv and Hf_pv at 400 eV": -5.02, "Cr_sv_GW and Hf_sv_GW at 900 eV": -5.125}}, {"distance_Å": 2.2, "all_electrons_eV": -4.645, "VASP_eV": {"Cr and Hf at 400 eV": -4.876, "Cr_pv and Hf_pv at 400 eV": -4.572, "Cr_sv_GW and Hf_sv_GW at 900 eV": -4.652}}]}, "notes_on_the_results": {"doubts": ["CCSD(T) gave no result at 0.35 Å, as it or its Hartree–Fock run didn't converge, or its frozen orbitals had no gap above them in the smaller basis.", "At 1.5, 1.6, 1.8 Å a coupled-cluster amplitude is over 0.25, so one determinant describes the pair poorly, and MP2 and CCSD(T) are less sure there.", "At 1.2, 1.3, 1.4, 1.5, 1.6, 1.8 Å MP2 is over 1.5 eV and over 10% from CCSD(T), so its second order isn't enough there."]}, "run_times": ["a free atom's levels in PySCF, in r²SCAN and then Hartree–Fock, to choose its frozen core, 2 runs (1 atoms): 7 to 20 s each on 16 vCPUs (AMD EPYC).", "all-electron runs of a free atom in PySCF: a search of its configurations in r²SCAN, and then LDA, PBE0, ωB97M-V, Hartree–Fock, MP2 and CCSD(T), 2 runs (1 atoms): 36 to 361 s each on 16 vCPUs (AMD EPYC).", "all-electron runs of the pair at each distance in PySCF: a search of its configurations in r²SCAN, and then LDA, PBE0, ωB97M-V, Hartree–Fock, MP2 and CCSD(T) (2 atoms): 11,583 s on 32 vCPUs (AMD EPYC).", "a search of the pair's configurations, in all-electron Hartree–Fock in PySCF (2 atoms): 5,987 s on 16 vCPUs (AMD EPYC).", "all-electron runs of a free atom in PySCF, from each high-spin filling of its s and d orbitals: r²SCAN, LDA, PBE0, ωB97M-V, Hartree–Fock, MP2 and CCSD(T), 2 runs (1 atoms): 90 to 365 s each on 16 vCPUs (AMD EPYC, Intel Xeon).", "all-electron r²SCAN single points without spin in PySCF, of the pair and its atoms (2 atoms): 403 s on 16 vCPUs (AMD EPYC)."]}